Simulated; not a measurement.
{"material": "amorphous SiO₂/largely crystalline HfO₂ with an oxide layer of 75% B and 25% In", "family": "dipole layers between amorphous silica and largely crystalline hafnia", "design": {"dopant": "B", "codopant": "In", "share": 25}, "added_cations_1e14_per_cm2": {"B": 5.44, "In": 1.81}, "method": "Learned potentials made this structure. NEP89 quenched the two films, and PET-MAD relaxed them, and then, with every mass set to 25 u, melted the middle of the stack at 5000 K, held it at 3200 K for 4.5 ps, cooled it to 1400 K in 9 ps and then to 100 K, and relaxed it. r²SCAN at 500 eV (PAW, Γ point, dipole correction) then relaxed it for up to 12 steps, towards 0.12 eV/Å. Atoms tagged 0 stayed where the potentials put them, and those tagged 2 moved as one body. The undoped stacks' and crystalline oxides' values were calculated beforehand in the DFT code, with the same PAW files. A threshold shift is the vacuum step of a blank, which is the same stack with a layer of HfO₂, less this stack's.", "check_against_measurements": "This method missed its check: for six elements, differences between mean shifts were 0.32 V off, where 0.25 was allowed and predicting no change gives 0.44. That supports a large change's direction, and not its size. The other quantities are unchecked. No measured shift was compared for B. No measured shift was compared for In.", "limits": "There is no silicon channel, gate metal or fixed charge, and the layer was put at the interface by hand. The potentials have no explicit long-range electrostatics. PET-MAD's energies favour large dipoles more than r²SCAN's do, so it probably exaggerates differences between layers. The slab's free faces can set its gap. The melt's height is fixed by an assumed volume for each oxide, which the added thickness mostly repeats.", "note": "This is one small glass. Its step scatters from glass to glass by 0.6 to 1.2 V, depending on the layer, so only the mean of many is a prediction. A state's shares are as the DFT code divides it among the atoms, and another division would give other shares.", "zero_of_the_shifts": "The blank only adds HfO₂ to HfO₂, which should shift nothing, yet its vacuum step lies 0.26 ± 0.05 V from that of the stack with no layer, for an unknown cause. So the zero of these shifts is unsure by about that much, and those from the blank were mostly more negative than the measured ones. This layer's mean shift is negative from the blank and positive from the stack with no layer, so the calculation doesn't show which way it moves a threshold.", "threshold_shift_of_all_cells_V": {"mean": -0.153, "standard_error": 0.076, "cells": 126, "mean_from_the_stack_with_no_layer": 0.111}, "r2SCAN": {"vacuum_step_hafnia_less_silica_eV": -1.063, "slab_gap_eV": 4.127, "highest_filled_state_shares": {"O": 0.94, "Si": 0.0, "Hf": 0.05, "B": 0.01, "In": 0.0}, "lowest_empty_state_shares": {"O": 0.55, "Si": 0.02, "Hf": 0.1, "B": 0.04, "In": 0.29}, "threshold_shift_V": -0.227, "largest_force_left_eV_per_angstrom": 0.111, "dopants": {"B": {"effective_coordination_number": 2.96, "oxygen_bond_angstrom": 1.376, "share_of_its_oxygens_on_Si": 0.12, "share_of_its_oxygens_on_Hf": 0.71}, "In": {"effective_coordination_number": 4.08, "oxygen_bond_angstrom": 2.074, "share_of_its_oxygens_on_Si": 0.0, "share_of_its_oxygens_on_Hf": 0.78}}, "Si_O_Si_bridges": 46, "oxygens_on_one_Si": 4, "O_O_bonds": 0}, "structure_from_the_learned_potentials": {"cell_angstrom": [10.5, 10.5, 29.0], "elements": "O Si O Si O O O Si Si Si Si O O O O O O O Si O O O O O O O O Si Si O O O Si Si Si Si O O O O O Si O Si Si O O Si O O O Si Si Si O O Si O O O O O O O O O O Si Si O O Si O O O Hf Hf O O O O Hf Hf O O Hf O O O Hf Hf O Hf O O O O O O Hf Hf Hf O Hf Hf O O O O O O O O O Hf Hf Hf O O O O Hf Hf O O O Hf O O Hf O Hf Hf O Hf O O O O Hf O O O O O O O O O B O In O O O B O B O B In O B B", "tags": "00011100100010000111001100100010110000110000111000011111110011111011111012211122112222122111112111222211121111111112222122222211112121212212222211111111111111111111", "positions_angstrom": [[5.39, 8.342, 5.94], [2.246, 3.444, 6.024], [2.34, 6.485, 8.008], [3.592, 8.841, 11.039], [9.06, 5.335, 10.73], [5.841, 8.825, 17.607], [1.194, 2.421, 5.306], [0.856, 8.887, 6.523], [7.698, 4.704, 10.174], [4.861, 2.137, 6.639], [2.404, 6.354, 6.379], [0.125, 1.775, 7.632], [9.702, 9.499, 10.461], [1.341, 10.381, 6.085], [5.27, 7.155, 8.256], [6.27, 3.005, 6.651], [5.158, 4.375, 8.499], [2.988, 3.842, 9.902], [2.011, 1.043, 11.21], [5.191, 6.465, 13.242], [3.773, 2.955, 5.732], [7.704, 4.504, 8.534], [8.849, 0.413, 12.568], [3.419, 5.07, 12.147], [3.962, 6.274, 6.01], [1.108, 8.76, 8.12], [2.561, 8.1, 10.078], [6.443, 4.4, 7.503], [5.823, 9.786, 6.554], [7.312, 9.922, 5.965], [7.291, 10.432, 10.592], [1.628, 7.661, 5.784], [6.436, 5.621, 12.614], [6.278, 2.873, 11.732], [0.986, 2.712, 8.612], [5.941, 8.342, 9.111], [6.418, 5.698, 6.511], [5.719, 9.681, 8.182], [3.227, 10.434, 11.1], [9.836, 8.555, 12.936], [4.353, 1.982, 8.19], [0.433, 1.247, 6.128], [5.031, 0.62, 6.08], [8.786, 10.09, 6.518], [9.988, 9.885, 12.037], [5.097, 8.564, 10.496], [3.323, 7.983, 12.436], [1.553, 7.498, 9.022], [9.752, 8.802, 6.255], [9.444, 0.815, 5.666], [1.853, 4.984, 5.689], [2.484, 3.946, 11.458], [0.078, 5.133, 10.3], [3.595, 6.441, 12.995], [0.906, 0.193, 12.073], [2.446, 2.409, 12.038], [7.286, 0.188, 12.218], [7.568, 3.211, 10.808], [0.121, 3.906, 9.259], [8.699, 10.322, 8.133], [7.549, 8.229, 9.333], [6.576, 5.648, 10.947], [5.065, 2.721, 10.671], [0.45, 6.599, 9.743], [1.48, 1.621, 9.776], [2.088, 3.343, 7.623], [1.02, 4.648, 11.519], [8.345, 9.656, 9.585], [4.368, 3.207, 9.292], [6.426, 1.502, 12.542], [6.707, 9.513, 13.208], [5.295, 6.881, 6.654], [2.533, 2.612, 18.382], [7.866, 0.612, 23.689], [7.538, 9.362, 21.876], [5.287, 5.814, 19.503], [8.596, 0.932, 17.218], [8.731, 1.658, 19.435], [10.307, 0.617, 23.639], [5.009, 9.368, 21.68], [0.023, 1.85, 17.487], [2.009, 2.181, 16.492], [1.175, 4.112, 22.165], [2.615, 4.111, 23.691], [5.056, 7.617, 23.638], [9.012, 5.862, 23.265], [5.739, 8.753, 15.246], [7.866, 4.112, 23.694], [2.288, 2.362, 21.877], [0.083, 2.465, 19.405], [9.006, 7.377, 14.298], [9.183, 7.34, 19.097], [7.765, 7.794, 17.757], [3.724, 8.498, 16.498], [2.616, 0.611, 23.691], [4.956, 2.457, 18.32], [8.488, 9.717, 18.374], [0.711, 0.552, 19.999], [7.538, 2.363, 21.878], [3.76, 5.861, 23.266], [3.761, 9.36, 23.265], [6.425, 4.114, 22.166], [1.094, 7.832, 19.941], [0.123, 5.851, 19.446], [10.179, 9.359, 19.527], [2.288, 9.362, 21.876], [1.165, 6.335, 17.767], [6.334, 7.638, 19.998], [1.306, 8.245, 14.893], [1.038, 4.151, 20.142], [0.163, 6.249, 14.738], [6.494, 4.22, 20.084], [8.37, 8.162, 15.954], [3.918, 7.255, 19.166], [6.8, 2.338, 19.508], [1.175, 0.612, 22.166], [9.012, 2.363, 23.267], [10.307, 4.117, 23.635], [10.261, 2.369, 21.681], [6.286, 4.355, 16.008], [7.866, 7.612, 23.69], [1.176, 7.612, 22.163], [9.011, 9.362, 23.265], [2.616, 7.611, 23.689], [10.26, 9.371, 21.679], [10.259, 5.871, 21.68], [5.05, 9.27, 19.564], [7.008, 0.952, 15.945], [6.146, 0.469, 19.993], [2.4, 8.063, 18.207], [2.288, 5.861, 21.876], [5.777, 2.453, 16.348], [6.425, 7.612, 22.165], [9.746, 4.356, 18.459], [6.425, 0.612, 22.164], [6.508, 6.025, 17.742], [7.538, 5.861, 21.879], [10.307, 7.617, 23.636], [1.675, 0.198, 15.94], [3.761, 2.361, 23.267], [5.01, 2.368, 21.682], [5.056, 4.116, 23.638], [5.057, 0.614, 23.637], [5.009, 5.871, 21.681], [3.873, 2.125, 15.822], [3.276, 9.714, 18.957], [6.132, 4.029, 12.867], [9.817, 10.398, 15.976], [4.493, 10.183, 13.804], [1.38, 6.933, 14.62], [0.702, 9.328, 17.662], [2.889, 9.476, 14.741], [7.736, 6.234, 13.341], [1.166, 3.68, 15.673], [8.345, 5.634, 16.337], [3.772, 3.178, 18.627], [2.559, 6.322, 14.24], [0.507, 10.112, 16.493], [7.397, 2.638, 17.668], [7.062, 5.238, 16.667], [10.368, 4.946, 16.513], [3.909, 4.459, 19.027], [5.09, 8.702, 16.449], [5.635, 9.514, 14.093]]}, "structure_after_r2SCAN": {"cell_angstrom": [10.5, 10.5, 29.0], "elements": "O Si O Si O O O Si Si Si Si O O O O O O O Si O O O O O O O O Si Si O O O Si Si Si Si O O O O O Si O Si Si O O Si O O O Si Si Si O O Si O O O O O O O O O O Si Si O O Si O O O Hf Hf O O O O Hf Hf O O Hf O O O Hf Hf O Hf O O O O O O Hf Hf Hf O Hf Hf O O O O O O O O O Hf Hf Hf O O O O Hf Hf O O O Hf O O Hf O Hf Hf O Hf O O O O Hf O O O O O O O O O B O In O O O B O B O B In O B B", "tags": "00011100100010000111001100100010110000110000111000011111110011111011111012211122112222122111112111222211121111111112222122222211112121212212222211111111111111111111", "positions_angstrom": [[5.39, 8.342, 5.94], [2.246, 3.444, 6.024], [2.34, 6.485, 8.008], [3.63, 8.871, 10.99], [9.088, 5.339, 10.719], [6.27, 9.194, 17.304], [1.194, 2.421, 5.306], [0.856, 8.887, 6.523], [7.738, 4.7, 10.154], [4.861, 2.137, 6.639], [2.404, 6.354, 6.379], [0.125, 1.775, 7.632], [9.755, 9.42, 10.434], [1.341, 10.381, 6.085], [5.27, 7.155, 8.256], [6.27, 3.005, 6.651], [5.158, 4.375, 8.499], [3.027, 3.845, 9.92], [2.092, 1.053, 11.169], [5.296, 6.516, 13.132], [3.773, 2.955, 5.732], [7.704, 4.504, 8.534], [9.053, 0.495, 12.433], [3.438, 5.106, 12.153], [3.962, 6.274, 6.01], [1.108, 8.76, 8.12], [2.588, 8.14, 10.036], [6.443, 4.4, 7.503], [5.823, 9.786, 6.554], [7.312, 9.922, 5.965], [7.407, 10.557, 10.478], [1.628, 7.661, 5.784], [6.527, 5.638, 12.551], [6.351, 2.873, 11.713], [0.986, 2.712, 8.612], [5.941, 8.342, 9.111], [6.418, 5.698, 6.511], [5.719, 9.681, 8.182], [3.331, 10.476, 11.025], [9.994, 8.556, 12.924], [4.353, 1.982, 8.19], [0.433, 1.247, 6.128], [5.031, 0.62, 6.08], [8.786, 10.09, 6.518], [10.117, 9.849, 11.991], [5.135, 8.56, 10.498], [3.362, 8.014, 12.384], [1.553, 7.498, 9.022], [9.752, 8.802, 6.255], [9.444, 0.815, 5.666], [1.853, 4.984, 5.689], [2.525, 3.958, 11.476], [0.107, 5.12, 10.316], [3.705, 6.482, 12.964], [1.048, 0.128, 12.004], [2.506, 2.407, 12.028], [7.496, 0.262, 12.092], [7.635, 3.207, 10.783], [0.121, 3.906, 9.259], [8.699, 10.322, 8.133], [7.55, 8.237, 9.338], [6.593, 5.626, 10.884], [5.123, 2.708, 10.669], [0.496, 6.59, 9.785], [1.523, 1.637, 9.757], [2.088, 3.343, 7.623], [1.041, 4.613, 11.529], [8.399, 9.636, 9.567], [4.397, 3.198, 9.303], [6.594, 1.517, 12.523], [7.042, 9.444, 12.927], [5.295, 6.881, 6.654], [3.036, 2.985, 17.941], [8.466, 0.958, 23.322], [8.137, 9.708, 21.509], [5.825, 6.128, 19.131], [9.091, 1.258, 16.88], [9.242, 2.052, 19.06], [10.906, 0.963, 23.271], [5.609, 9.714, 21.313], [0.513, 2.189, 17.115], [2.501, 2.417, 16.087], [1.775, 4.458, 21.798], [3.215, 4.456, 23.324], [5.656, 7.962, 23.271], [9.611, 6.208, 22.898], [6.209, 8.752, 14.984], [8.466, 4.458, 23.326], [2.888, 2.708, 21.51], [0.611, 2.795, 19.057], [9.128, 7.329, 14.258], [9.739, 7.702, 18.899], [8.186, 8.22, 17.756], [4.19, 8.663, 16.204], [3.216, 0.957, 23.324], [5.443, 2.758, 17.936], [9.033, 10.098, 18.14], [1.268, 0.909, 19.632], [8.138, 2.709, 21.51], [4.36, 6.207, 22.899], [4.361, 9.706, 22.898], [7.025, 4.459, 21.799], [1.673, 8.142, 19.612], [0.66, 6.178, 19.097], [10.758, 9.692, 19.194], [2.888, 9.708, 21.509], [1.708, 6.609, 17.44], [6.922, 7.997, 19.591], [1.605, 8.44, 14.84], [1.59, 4.481, 19.768], [0.448, 6.43, 14.576], [7.042, 4.569, 19.721], [8.744, 8.253, 15.908], [4.467, 7.614, 18.897], [7.298, 2.689, 19.116], [1.774, 0.958, 21.798], [9.612, 2.708, 22.899], [10.906, 4.463, 23.268], [10.86, 2.715, 21.314], [6.546, 4.69, 15.755], [8.466, 7.958, 23.323], [1.775, 7.958, 21.796], [9.611, 9.708, 22.898], [3.215, 7.956, 23.322], [10.859, 9.717, 21.312], [10.859, 6.217, 21.312], [5.488, 9.648, 19.218], [7.487, 1.209, 15.636], [6.677, 0.809, 19.611], [2.907, 8.305, 17.874], [2.888, 6.206, 21.509], [6.233, 2.721, 15.96], [7.025, 7.958, 21.798], [10.208, 4.699, 18.146], [7.024, 0.957, 21.797], [7.151, 6.316, 17.422], [8.138, 6.207, 21.512], [10.906, 7.963, 23.268], [2.112, 0.433, 15.567], [4.36, 2.707, 22.9], [5.61, 2.714, 21.315], [5.656, 4.462, 23.27], [5.656, 0.959, 23.27], [5.609, 6.216, 21.314], [4.355, 2.351, 15.416], [3.744, 10.046, 18.57], [6.21, 4.042, 12.842], [10.258, 10.616, 15.697], [4.858, 10.096, 13.508], [1.638, 7.128, 14.574], [1.218, 9.593, 17.345], [3.226, 9.546, 14.458], [7.838, 6.266, 13.2], [1.616, 3.864, 15.214], [8.76, 5.609, 15.73], [4.279, 3.519, 18.2], [2.829, 6.475, 14.307], [0.971, 10.325, 16.154], [7.886, 2.983, 17.268], [7.501, 5.481, 16.299], [10.777, 5.006, 16.182], [4.463, 4.8, 18.61], [5.549, 8.876, 16.17], [5.996, 9.438, 13.814]]}, "run_times": ["melt and quench of 2 cells with the learned potential PET-MAD, 64 runs (164 atoms): 2,029 to 5,369 s each on 4 vCPUs (AMD EPYC, Intel Xeon).", "r²SCAN relaxation, 127 runs (164 atoms): 110 to 740 s each on 16 vCPUs (AMD EPYC, Intel Xeon).", "HSE06 single point, 4 runs (164 atoms): 589 to 679 s each on 16 vCPUs (AMD EPYC)."]}